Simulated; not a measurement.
{"formula": "NbRhPt14", "space_group": "P4/mmm", "property": "magnetic ground state among collinear orders", "method": {"name": "r²SCAN", "program": "dft", "known_error": "On metals with no moment on V to Ni or in an f shell in our tests, it told rightly whether a magnet has a net moment or is an antiferromagnet in 4 of 7, gave moments to 7 of 18 that have no magnetic order, and made weak magnets' moments several times too large. Its competing phases and elements may have used any of our builds. Put on one zero, their energies agreed within 0.13 meV per atom in nine of ten, but about one magnetic run in fifty ended in another state."}, "notes": ["The moments are spins alone, and a site's is that within a sphere whose radius is about 0.4 of its atom's shortest bond.", "A label such as Pt1 counts that element's sites, in the structure's order.", "The values with spin–orbit coupling rest on a further run, with no atom moved and the spins started along c. All the others leave it out."], "caution": "Some of these results are doubtful; see the notes after them.", "values": {"magnetic_order": "ferromagnetic", "kind_of_order_is_decided_in_this_method": false, "net_moment_μB_per_formula_unit": 1.08, "magnetisation_T": 0.052, "site_moments_μB": {"Rh": 0.35, "Pt1": 0.04, "Pt2": 0.03, "Pt3": 0.06, "Pt4": 0.07, "Pt5": 0.06}, "spin_polarisation_at_fermi_level_percent": -7, "with_spin_orbit": {"sizes_of_spin_moments_μB": {"Rh": 0.0}, "net_spin_moment_μB_per_formula_unit": 0.0}, "without_it_on_the_same_k_points": {"sizes_of_spin_moments_μB": {"Rh": 0.46}, "net_spin_moment_μB_per_formula_unit": 1.93}, "list_of_orders": [{"order": "parallel spins (0.2 μB on Rh)", "energy_meV_per_magnetic_atom": 0}, {"order": "no moments", "energy_meV_per_magnetic_atom": 0.6}]}, "structure": {"cell": {"a": 5.571, "c": 7.884}, "sites": [["Nb", "1a", 0, 0, 0], ["Rh", "1c", 0.5, 0.5, 0], ["Pt", "1b", 0, 0, 0.5], ["Pt", "1d", 0.5, 0.5, 0.5], ["Pt", "2e", 0, 0.5, 0.5], ["Pt", "2f", 0, 0.5, 0], ["Pt", "8r", 0.2494, 0.2494, 0.2438]], "relaxed_in": "r²SCAN", "starting_structure": "a calculated one from the Alexandria database"}, "ground_state": {"method": "r²SCAN", "program": "dft", "energy_above_hull_meV_per_atom": 34}, "notes_on_the_results": {"notes": ["By their coarse meshes of k-points, the list's energies can be several meV off.", "The polarisation is averaged over about 0.1 eV, and is negative since it favours the minority spin.", "The magnetic order is undecided, since the lowest states are too close to rank with confidence. One of them has no moments, and the values are for another. DFT often gives a metal weak moments that the real one lacks, so this one's may not be real.", "This is the lowest state found from seven collinear starts. The list's distances and energies, per Rh, are from rougher runs with fewer k-points, on the structure relaxed from parallel spins. With the full k-points, and relaxed only where that promised a gain, the best other state lies 2.1 meV per Rh higher.", "Its states at the Fermi level have no value with spin–orbit coupling, since the ground state and the further runs with it and without it don't all have the same net moment, which may or may not be the coupling's doing.", "The moments vanish in a run with spin–orbit coupling, so the magnetic order that is given may exist only without it."]}}